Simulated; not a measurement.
{"formula": "Cu2CdO4", "space_group": "I4_1/a", "property": "pair of antisites", "of": {"defect": "Cd and Cu on each other's sites", "charge": 0}, "method": {"name": "r²SCAN supercell, relaxed in a fixed cell", "program": "dft", "known_error": "It wasn't checked against measurement; in our tests larger cells changed it by up to 0.52 eV, and may change it by more where the two atoms aren't neighbours or leave their sites."}, "notes": ["Two nearby atoms of unlike elements, from among Cd and Cu, were exchanged in a supercell of 84 atoms that repeats every 10.1 Å, and all atoms were relaxed in the fixed cell.", "Only the neutral defect was calculated, though in a crystal with a gap a charged one may cost less.", "The remaining notes are on the crystal's structure and ground state.", "The gap of an oxide of Zn, Cd, In or tetravalent Sn in r²SCAN is often half the real one."], "structure": {"origin_choice": 2, "cell": {"a": 5.648, "c": 9.355}, "sites": [["Cu", "8c", 0, 0, 0], ["Cd", "4b", 0, 0.25, 0.625], ["O", "16f", 0.1422, 0.0284, 0.8251]], "relaxed_in": "r²SCAN", "starting_structure": "a calculated one from the Materials Project"}, "values": {"energy_to_exchange_two_nearby_atoms_eV": 3.11}, "ground_state": {"method": "r²SCAN", "program": "dft", "energy_above_hull_meV_per_atom": 0, "magnetic_order": "none"}, "notes_on_the_results": {"notes": ["The cheapest pair is Cd–Cu (3.37 Å), whose exchange takes 3.11 eV.", "The mean distance to the atoms that were nearest to each site goes from 2.41 to 2.30 Å with Cu on Cd's site (8 O, which end at 1.97 to 2.67 Å) and from 1.83 to 2.10 Å with Cd on Cu's site (4 O). Those atoms are each site's nearest before the swap, and needn't be so afterwards. The only distance that shortens by 0.4 Å or more, to under 3.6 Å, is Cu–O, from 2.42 to 1.97 Å.", "The exchanged atoms' moments: Cu +0.6 μB, against +0.0 on its own site. Each is counted in a sphere whose size follows the atom's shortest bond, so part of a change can come from that. The crystal's gap in r²SCAN is 0.60 eV, and the swap leaves no level deep in it, and no free electrons or holes. Its empty levels lie down to about 0.1 eV under the conduction band, and its filled levels lie up to about 0.1 eV above the valence band.", "A learned potential (PET-OMat) gave DFT its first guesses. It also pushed the atoms around this pair to look for other minima, and the lowest that it reached in that way led DFT to the form that counts. Also relaxed: Cd–Cu (3.37 Å) from its first guess, 0.08 eV higher; Cd–Cu (3.78 Å), 0.10 eV higher."]}, "run_times": {"this_property": ["The learned potential PET-OMat, relaxations of a supercell with an antisite pair (84 atoms, 2 defect positions): 56 s on 16 vCPUs (Intel Xeon).", "r²SCAN relaxation in a fixed cell, 7 runs (84 atoms, 12 k-points): from 63 s (5 steps) to 3.5 min (spin-polarised, 7 steps) on 16 vCPUs (Intel Xeon), summing to 14 min.", "r²SCAN single point, 6 runs (84 atoms, spin-polarised): from 46 s (12 k-points) to 6.8 min (48 k-points) on 16 vCPUs, summing to 19 min.", "r²SCAN single point, 2 runs (14 atoms): 23 s (72 k-points) and 26 s (288 k-points) on 4 vCPUs.", "Together these used 9.1 vCPU-hours.", "Its runs, timed or not, include those on the perfect crystal."]}}